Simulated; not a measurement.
{"material": "β-Al₁.₅In₀.₅O₃/β-AlGaO₃ on β-Al₁.₅In₀.₅O₃(001)", "family": "junctions of β-Ga₂O₃'s alloys", "design": {"substrate": "beta-Al1.5In0.5O3", "face": "001", "first": "beta-Al1.5In0.5O3", "second": "beta-AlGaO3"}, "junction": "β-Al₁.₅In₀.₅O₃/β-AlGaO₃ on β-Al₁.₅In₀.₅O₃(001)", "structure": "β-gallia", "substrate": "β-Al₁.₅In₀.₅O₃", "face": "(001)", "method": {"program": "dft", "version": "0.2.0 for most permittivities and relaxations of superlattices", "settings": "PAW at 520 eV. Each layer is relaxed in r²SCAN as a strained bulk crystal. Its band edges are those of a dielectric-dependent hybrid, which is PBE0 with its share of exact exchange set once to the inverse of the layer's electronic permittivity in r²SCAN. r²SCAN adds the shifts from a finer k-mesh and from spin–orbit coupling. The potentials at the atoms of an r²SCAN superlattice line up the two layers, whose middles are held while the interfaces relax, and the barriers are the mean of its two interfaces'."}, "check_against_measurements": {"summary": "The barrier for electrons was compared with 10 measured junctions of β-(Al,Ga)₂O₃ on β-Ga₂O₃ (Bhuiyan et al., 2020, 2021 and 2023; Wakabayashi et al., 2018), each a valence offset from photoemission plus measured gaps, with up to 52% Al, which was rounded to eighths. Its mean error was 0.07 eV in a value and 0.12 eV in a change between two junctions, but nine of the ten come from one laboratory and are uncertain by 0.15 to 0.2 eV, and four are on (100), which isn't offered here since its calculated value depends by up to 0.2 eV on where the alloy's cell is cut. The barrier for holes, on which the type of alignment rests, failed its check, and the face's effect, alloys with In or more Al, other substrates and the gaps are unchecked.", "properties": {"barrier for electrons": {"bar": "met", "least_change_taken_as_resolved": "0.2 eV"}}, "failed": {"barrier for holes": "an error in a change of 0.133 eV, against a bar of 0.06 and 0.125 for predicting no change"}}, "warnings": "An alloy is one small ordered cell, the interfaces are undoped, and the atoms don't vibrate. Whether a layer could be grown, or would relax its strain, separate or take another structure, is untested.", "definitions": "The barrier for electrons is the second layer's conduction edge less the first's, and that for holes is the first's valence edge less the second's. Of the four methods, the last is the result, and the only one that the check against measurements speaks of. The substrate only sets the lattice in the plane. Strain is positive under tension, against a lattice that in an alloy is interpolated linearly between calculated ones.", "barriers_from_the_first_layer_into_the_second_eV": {"r²SCAN": {"electrons": 0.037, "holes": -0.03}, "HSE06": {"electrons": 0.113, "holes": -0.043}, "dielectric-dependent hybrid": {"electrons": 0.078, "holes": -0.144}, "that hybrid with spin–orbit coupling": {"electrons": 0.077, "holes": -0.145}}, "calculated_alignment": "between straddling and staggered, as one barrier is under 0.1 eV", "layers": [{"material": "β-Al₁.₅In₀.₅O₃", "is_an_ordered_model_of_an_alloy": true, "strains_along_the_cell_vectors_in_the_plane_percent": [0.0, 0.0], "principal_strains_in_the_plane_percent": [0.0, 0.0], "strain_along_the_growth_percent": 0.66, "mean_bonds_A": {"In–O": 2.14, "Al–O": 1.969, "Al–O in tetrahedra": 1.774}, "electronic_permittivity_r2scan": 3.22, "share_of_exact_exchange": 0.311, "orbitals_of_the_edges_r2scan": {"valence": {"O 2p": 0.969, "Al 3p": 0.02}, "conduction": {"O 2s": 0.282, "O 2p": 0.093, "In 5s": 0.324, "In 5p": 0.02, "Al 3s": 0.274, "Al 3p": 0.008}}, "gap_eV": {"r²SCAN": 3.688, "HSE06": 4.748, "dielectric-dependent hybrid": 6.103, "that hybrid with spin–orbit coupling": 6.105}, "structure_before_relaxing_A": {"symbols": ["O", "O", "O", "O", "O", "O", "O", "O", "O", "O", "O", "O", "In", "Al", "In", "Al", "Al", "Al", "Al", "Al"], "cell": [[12.283, 0.0, 0.0], [0.0, 3.035, 0.0], [-1.299988, 0.0, 5.623701]], "positions": [[1.883696, 0.0, 0.618607], [8.025196, 1.5175, 0.618607], [5.758271, 0.0, 1.445291], [11.899771, 1.5175, 1.445291], [9.589946, 0.0, 2.457557], [3.448446, 1.5175, 2.457557], [1.393066, 0.0, 3.166144], [7.534566, 1.5175, 3.166144], [5.224741, 0.0, 4.17841], [-0.916759, 1.5175, 4.17841], [9.099316, 0.0, 5.005094], [2.957816, 1.5175, 5.005094], [7.698584, 0.0, 1.765842], [1.557084, 1.5175, 1.765842], [3.284428, 0.0, 3.857859], [9.425928, 1.5175, 3.857859], [10.911032, 0.0, 1.152859], [4.769532, 1.5175, 1.152859], [0.07198, 0.0, 4.470842], [6.21348, 1.5175, 4.470842]]}, "structure_after_relaxing_A": {"symbols": ["O", "O", "O", "O", "O", "O", "O", "O", "O", "O", "O", "O", "In", "Al", "In", "Al", "Al", "Al", "Al", "Al"], "cell": [[12.283, 0.0, 0.0], [0.0, 3.035, 0.0], [-1.245511, 0.0, 5.660854]], "positions": [[1.686564, -0.0, 0.547674], [8.065881, 1.5175, 0.523594], [5.5726, -0.0, 1.446389], [11.870953, 1.5175, 1.430601], [9.796638, 0.0, 2.56557], [3.317585, 1.5175, 2.233616], [1.24085, -0.0, 3.095284], [7.719904, 1.5175, 3.427238], [5.464888, 0.0, 4.214465], [-0.833464, 1.5175, 4.230254], [9.350925, 0.0, 5.11318], [2.971608, 1.5175, 5.13726], [7.7164, 0.0, 1.879726], [1.423045, 1.5175, 1.678106], [3.321088, -0.0, 3.781128], [9.614444, 1.5175, 3.982748], [10.989992, 0.0, 1.194553], [4.70456, 1.5175, 1.128054], [0.047496, -0.0, 4.466301], [6.332928, 1.5175, 4.5328]]}}, {"material": "β-AlGaO₃", "is_an_ordered_model_of_an_alloy": true, "strains_along_the_cell_vectors_in_the_plane_percent": [2.09, 2.05], "principal_strains_in_the_plane_percent": [2.05, 2.09], "strain_along_the_growth_percent": -1.26, "mean_bonds_A": {"Al–O": 1.953, "Ga–O in tetrahedra": 1.855}, "electronic_permittivity_r2scan": 3.37, "share_of_exact_exchange": 0.297, "orbitals_of_the_edges_r2scan": {"valence": {"O 2p": 0.987, "Ga 3d": 0.01}, "conduction": {"O 2s": 0.305, "O 2p": 0.056, "Al 3s": 0.208, "Ga 4s": 0.427}}, "gap_eV": {"r²SCAN": 3.695, "HSE06": 4.818, "dielectric-dependent hybrid": 6.037, "that hybrid with spin–orbit coupling": 6.037}, "structure_before_relaxing_A": {"symbols": ["O", "O", "O", "O", "O", "O", "O", "O", "O", "O", "O", "O", "Al", "Al", "Al", "Al", "Ga", "Ga", "Ga", "Ga"], "cell": [[12.283, 0.0, 0.0], [0.0, 3.035, 0.0], [-1.358642, 0.0, 5.478126]], "positions": [[1.877244, 0.0, 0.602594], [8.018744, 1.5175, 0.602594], [5.743197, 0.0, 1.407878], [11.884697, 1.5175, 1.407878], [9.564314, 0.0, 2.393941], [3.422814, 1.5175, 2.393941], [1.360043, 0.0, 3.084185], [7.501543, 1.5175, 3.084185], [5.181161, 0.0, 4.070248], [-0.960339, 1.5175, 4.070248], [9.047114, 0.0, 4.875532], [2.905614, 1.5175, 4.875532], [7.680166, 0.0, 1.720132], [1.538666, 1.5175, 1.720132], [3.244192, 0.0, 3.757995], [9.385692, 1.5175, 3.757995], [10.899008, 0.0, 1.123016], [4.757508, 1.5175, 1.123016], [0.02535, 0.0, 4.35511], [6.16685, 1.5175, 4.35511]]}, "structure_after_relaxing_A": {"symbols": ["O", "O", "O", "O", "O", "O", "O", "O", "O", "O", "O", "O", "Al", "Al", "Al", "Al", "Ga", "Ga", "Ga", "Ga"], "cell": [[12.283, 0.0, 0.0], [0.0, 3.035, 0.0], [-1.438438, 0.0, 5.475848]], "positions": [[1.799786, -0.0, 0.6315], [7.941286, 1.5175, 0.6315], [5.792678, -0.0, 1.439711], [11.934178, 1.5175, 1.439711], [9.486832, -0.0, 2.378758], [3.345332, 1.5175, 2.378758], [1.35773, 0.0, 3.097089], [7.49923, 1.5175, 3.097089], [5.051884, 0.0, 4.036137], [-1.089616, 1.5175, 4.036137], [9.044775, 0.0, 4.844348], [2.903275, 1.5175, 4.844348], [7.653726, -0.0, 1.729738], [1.512226, 1.5175, 1.729738], [3.190836, -0.0, 3.746109], [9.332336, 1.5175, 3.746109], [10.913712, -0.0, 1.148872], [4.772212, 1.5175, 1.148872], [-0.069151, -0.0, 4.326975], [6.072349, 1.5175, 4.326975]]}}], "superlattice": {"thicknesses_A": {"β-Al₁.₅In₀.₅O₃": 14.2, "β-AlGaO₃": 13.7}, "atoms_held": [1, 4, 7, 10, 13, 16, 19, 21, 23, 25, 26, 28, 31, 34, 37, 39, 41, 44, 46, 48, 51, 53, 54, 56, 58, 60, 63, 66, 69, 72, 75, 78, 80, 82, 85, 88, 91, 93, 95, 98], "structure_before_relaxing_A": {"symbols": ["O", "O", "O", "O", "O", "O", "O", "O", "O", "O", "O", "O", "O", "O", "O", "O", "O", "O", "O", "O", "O", "O", "O", "O", "O", "O", "O", "O", "O", "O", "In", "In", "In", "Al", "Al", "Al", "In", "In", "Al", "Al", "Al", "Al", "Al", "Al", "Al", "Al", "Al", "Al", "Al", "Al", "O", "O", "O", "O", "O", "O", "O", "O", "O", "O", "O", "O", "O", "O", "O", "O", "O", "O", "O", "O", "O", "O", "O", "O", "O", "O", "O", "O", "O", "O", "Al", "Al", "Al", "Al", "Al", "Al", "Al", "Al", "Al", "Al", "Ga", "Ga", "Ga", "Ga", "Ga", "Ga", "Ga", "Ga", "Ga", "Ga"], "cell": [[12.283, 0.0, 0.0], [0.0, 3.035, 0.0], [5.573127, 0.0, 27.841755]], "positions": [[1.686564, 0.0, 0.547674], [12.724053, 0.0, 6.208528], [11.478542, 0.0, 11.869382], [8.065881, 1.5175, 0.523594], [6.82037, 1.5175, 6.184448], [5.574859, 1.5175, 11.845302], [5.5726, 0.0, 1.446389], [4.327089, 0.0, 7.107243], [3.081578, 0.0, 12.768097], [11.870953, 1.5175, 1.430601], [10.625442, 1.5175, 7.091455], [9.379931, 1.5175, 12.752309], [9.796638, 0.0, 2.56557], [8.551127, 0.0, 8.226424], [7.305616, 0.0, 13.887278], [3.317585, 1.5175, 2.233616], [2.072074, 1.5175, 7.89447], [13.109563, 1.5175, 13.555324], [1.24085, 0.0, 3.095284], [12.278339, 0.0, 8.756138], [7.719904, 1.5175, 3.427238], [6.474393, 1.5175, 9.088092], [5.464888, 0.0, 4.214465], [4.219377, 0.0, 9.875319], [11.449536, 1.5175, 4.230254], [10.204025, 1.5175, 9.891108], [9.350925, 0.0, 5.11318], [8.105414, 0.0, 10.774034], [2.971608, 1.5175, 5.13726], [14.009097, 1.5175, 10.798114], [7.7164, 0.0, 1.879726], [6.470889, 0.0, 7.54058], [5.225378, 0.0, 13.201434], [1.423045, 1.5175, 1.678106], [12.460534, 1.5175, 7.33896], [11.215023, 1.5175, 12.999814], [3.321088, 0.0, 3.781128], [2.075577, 0.0, 9.441982], [9.614444, 1.5175, 3.982748], [8.368933, 1.5175, 9.643602], [10.989992, 0.0, 1.194553], [9.744481, 0.0, 6.855407], [8.49897, 0.0, 12.516261], [4.70456, 1.5175, 1.128054], [3.459049, 1.5175, 6.788908], [14.496538, 1.5175, 12.449762], [12.330496, 0.0, 4.466301], [11.084985, 0.0, 10.127155], [6.332928, 1.5175, 4.5328], [5.087417, 1.5175, 10.193654], [10.24979, 0.0, 17.521559], [8.811352, 0.0, 22.997407], [4.10829, 1.5175, 17.521559], [14.952852, 1.5175, 22.997407], [14.242682, 0.0, 18.32977], [12.804244, 0.0, 23.805618], [8.101182, 1.5175, 18.32977], [6.662744, 1.5175, 23.805618], [5.653836, 0.0, 19.268817], [16.498398, 0.0, 24.744665], [11.795336, 1.5175, 19.268817], [10.356898, 1.5175, 24.744665], [11.246172, 0.0, 14.5113], [9.807734, 0.0, 19.987148], [8.369296, 0.0, 25.462996], [5.104672, 1.5175, 14.5113], [15.949234, 1.5175, 19.987148], [14.510796, 1.5175, 25.462996], [14.940326, 0.0, 15.450348], [13.501888, 0.0, 20.926196], [12.06345, 0.0, 26.402044], [8.798826, 1.5175, 15.450348], [7.360388, 1.5175, 20.926196], [5.92195, 1.5175, 26.402044], [6.650217, 0.0, 16.258559], [5.211779, 0.0, 21.734407], [16.056341, 0.0, 27.210255], [12.791717, 1.5175, 16.258559], [11.353279, 1.5175, 21.734407], [9.914841, 1.5175, 27.210255], [3.82073, 0.0, 18.619797], [14.665292, 0.0, 24.095645], [9.96223, 1.5175, 18.619797], [8.523792, 1.5175, 24.095645], [13.079278, 0.0, 15.16032], [11.64084, 0.0, 20.636168], [10.202402, 0.0, 26.112016], [6.937778, 1.5175, 15.16032], [5.49934, 1.5175, 20.636168], [16.343902, 1.5175, 26.112016], [7.080716, 0.0, 18.038931], [5.642278, 0.0, 23.514779], [13.222216, 1.5175, 18.038931], [11.783778, 1.5175, 23.514779], [9.819291, 0.0, 15.741186], [8.380853, 0.0, 21.217034], [6.942415, 0.0, 26.692882], [3.677791, 1.5175, 15.741186], [14.522353, 1.5175, 21.217034], [13.083915, 1.5175, 26.692882]]}, "structure_after_relaxing_A": {"symbols": ["O", "O", "O", "O", "O", "O", "O", "O", "O", "O", "O", "O", "O", "O", "O", "O", "O", "O", "O", "O", "O", "O", "O", "O", "O", "O", "O", "O", "O", "O", "In", "In", "In", "Al", "Al", "Al", "In", "In", "Al", "Al", "Al", "Al", "Al", "Al", "Al", "Al", "Al", "Al", "Al", "Al", "O", "O", "O", "O", "O", "O", "O", "O", "O", "O", "O", "O", "O", "O", "O", "O", "O", "O", "O", "O", "O", "O", "O", "O", "O", "O", "O", "O", "O", "O", "Al", "Al", "Al", "Al", "Al", "Al", "Al", "Al", "Al", "Al", "Ga", "Ga", "Ga", "Ga", "Ga", "Ga", "Ga", "Ga", "Ga", "Ga"], "cell": [[12.283, 0.0, 0.0], [0.0, 3.035, 0.0], [5.573127, 0.0, 27.841755]], "positions": [[1.732819, 0.0, 0.644528], [12.724053, 0.0, 6.208528], [11.524405, 0.0, 11.877463], [8.070287, 1.5175, 0.495638], [6.82037, 1.5175, 6.184448], [5.593159, 1.5175, 11.808261], [5.543083, -0.0, 1.42138], [4.327089, 0.0, 7.107243], [3.03438, -0.0, 12.704075], [11.874161, 1.5175, 1.422891], [10.625442, 1.5175, 7.091455], [9.423226, 1.5175, 12.782365], [9.784821, -0.0, 2.561703], [8.551127, 0.0, 8.226424], [7.246917, -0.0, 13.805521], [3.332279, 1.5175, 2.233122], [2.072074, 1.5175, 7.89447], [13.124963, 1.5175, 13.702718], [1.248659, 0.0, 3.117289], [12.278339, 0.0, 8.756138], [7.710349, 1.5175, 3.410329], [6.474393, 1.5175, 9.088092], [5.47098, 0.0, 4.218996], [4.219377, 0.0, 9.875319], [11.448842, 1.5175, 4.219565], [10.204025, 1.5175, 9.891108], [9.350925, 0.0, 5.11318], [8.125468, 0.0, 10.77428], [2.971608, 1.5175, 5.13726], [13.958727, 1.5175, 10.802421], [7.692977, -0.0, 1.849455], [6.470889, 0.0, 7.54058], [5.144823, -0.0, 13.123515], [1.422511, 1.5175, 1.746431], [12.460534, 1.5175, 7.33896], [11.286679, 1.5175, 13.015726], [3.350517, 0.0, 3.77914], [2.075577, 0.0, 9.441982], [9.604705, 1.5175, 3.973837], [8.368933, 1.5175, 9.643602], [10.975922, -0.0, 1.196022], [9.744481, 0.0, 6.855407], [8.51868, 0.0, 12.508722], [4.685725, 1.5175, 1.061202], [3.459049, 1.5175, 6.788908], [14.424371, 1.5175, 12.477341], [12.330496, 0.0, 4.466301], [11.095725, 0.0, 10.130989], [6.332928, 1.5175, 4.5328], [5.08126, 1.5175, 10.175181], [10.271832, 0.0, 17.527798], [8.811352, 0.0, 22.997407], [4.086891, 1.5175, 17.528183], [14.952852, 1.5175, 22.997407], [14.242682, 0.0, 18.32977], [12.810764, 0.0, 23.819816], [8.101182, 1.5175, 18.32977], [6.664276, 1.5175, 23.792058], [5.653836, 0.0, 19.268817], [16.506479, 0.0, 24.766019], [11.795336, 1.5175, 19.268817], [10.349854, 1.5175, 24.733926], [11.187967, -0.0, 14.425792], [9.807734, 0.0, 19.987148], [8.359533, -0.0, 25.458412], [5.092356, 1.5175, 14.657623], [15.949234, 1.5175, 19.987148], [14.531693, 1.5175, 25.465127], [14.885238, -0.0, 15.397049], [13.501888, 0.0, 20.926196], [12.032283, -0.0, 26.395389], [8.852562, 1.5175, 15.481708], [7.360388, 1.5175, 20.926196], [5.932024, 1.5175, 26.385973], [6.7088, 0.0, 16.257754], [5.211779, 0.0, 21.734407], [16.117884, 0.0, 27.304296], [12.760427, 1.5175, 16.215509], [11.353279, 1.5175, 21.734407], [9.896223, 1.5175, 27.198799], [3.82073, 0.0, 18.619797], [14.69376, 0.0, 24.098816], [9.96223, 1.5175, 18.619797], [8.514368, 1.5175, 24.087924], [12.999236, -0.0, 15.079216], [11.64084, 0.0, 20.636168], [10.176678, -0.0, 26.092141], [7.024472, 1.5175, 15.171838], [5.49934, 1.5175, 20.636168], [16.352551, 1.5175, 26.179074], [7.087902, 0.0, 18.04155], [5.642278, 0.0, 23.514779], [13.20639, 1.5175, 18.011921], [11.783778, 1.5175, 23.514779], [9.850156, 0.0, 15.742402], [8.380853, 0.0, 21.217034], [6.932936, -0.0, 26.695166], [3.591813, 1.5175, 15.779501], [14.522353, 1.5175, 21.217034], [13.064463, 1.5175, 26.617126]]}}, "run_times": ["r²SCAN relaxation of a strained layer in the DFT code (20 atoms): 17 s on 16 vCPUs (AMD EPYC).", "r²SCAN bands and permittivity of a strained layer in the DFT code (20 atoms): 182 s on 16 vCPUs (AMD EPYC).", "r²SCAN, HSE06, dielectric-dependent hybrid and spin–orbit levels of a strained layer in the DFT code (20 atoms): 105 s on 16 vCPUs (Intel Xeon).", "r²SCAN relaxation of a strained layer in the DFT code (20 atoms): 16 s on 16 vCPUs (AMD EPYC).", "r²SCAN bands and permittivity of a strained layer in the DFT code (20 atoms): 280 s on 16 vCPUs (Intel Xeon).", "r²SCAN, HSE06, dielectric-dependent hybrid and spin–orbit levels of a strained layer in the DFT code (20 atoms): 44 s on 16 vCPUs (AMD EPYC).", "r²SCAN relaxation of the superlattice (100 atoms): 285 s on 16 vCPUs (Intel Xeon)."]}